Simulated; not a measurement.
{"formula": "La2H4S", "space_group": "R-3m", "property": "phonon spectrum", "method": {"name": "harmonic phonons by finite displacements in r²SCAN", "program": "The DFT code for the forces and phonopy 4.13 for the interpolation, with our own scripts for the force constants and sums", "known_error": "In our tests of r²SCAN on insulators without moments, the highest optical frequency at Γ, without any longitudinal shift, was typically 1.3% from the measured one (91 crystals) and the entropy at 298 K 1.2% (62), with nine in ten within about 6 and 4%, but one soft polar mode was 30% too low."}, "notes": ["The force constants are from frozen waves at 8 distinct wavevectors, on a superlattice that is at least 16 Å across.", "The LO–TO splitting is from Born charges and ε∞ found by perturbation theory with r²SCAN.", "The optical frequencies at Γ are without the shift of the longitudinal modes.", "The sums over the modes are given whether or not the crystal survives to each temperature, and leave out anharmonicity and thermal expansion.", "An instability between the calculated wavevectors could be missed, as could a weak one to a uniform strain.", "The Debye temperature is that of a Debye spectrum with the same mean frequency, and can lie far from the usual one, which rests on the sound waves.", "The dispersion's lines are in the reciprocal axes of the conventional cell, and run from Γ up to the wave that doubles the primitive cell. A point with * is interpolated, which is least sure for the lowest branches, and can make a real mode imaginary. At ζ = 0 the longitudinal modes have their shift for that direction.", "Wavevectors q are in the reciprocal axes of the conventional cell.", "The remaining notes are on the crystal's structure and ground state.", "The gap in r²SCAN is typically 20 to 30% too narrow, by our tests."], "structure": {"cell": {"a": 4.017, "c": 22.106}, "sites": [["La", "6c", 0, 0, 0.2457], ["H", "6c", 0, 0, 0.1359], ["H", "6c", 0, 0, 0.431], ["S", "3a", 0, 0, 0]], "relaxed_in": "r²SCAN", "starting_structure": "a calculated one from the Alexandria database"}, "values": {"has_imaginary_modes": false, "highest_frequency_cm-1": 1222, "optical_frequencies_at_gamma_cm-1": [84, 84, 152, 193, 193, 255, 484, 646, 646, 662, 734, 734, 989, 1002, 1102, 1102, 1108, 1108], "highest_longitudinal_frequency_at_gamma_cm-1": 1222, "frequencies_at_zone_boundary_cm-1": {"q = (0, 0, 3/2)": [48, 48, 65, 65, 105, 108, 194, 194, 306, 527, 647, 647, 650, 732, 732, 996, 1102, 1102, 1108, 1108, 1137], "q = (1/2, 0, 1/2)": [94, 104, 114, 127, 163, 186, 197, 216, 236, 467, 560, 670, 772, 790, 842, 954, 982, 1069, 1085, 1164, 1194], "q = (0, 1/2, 1)": [104, 109, 110, 113, 172, 185, 196, 198, 239, 459, 567, 669, 770, 790, 845, 963, 974, 1073, 1081, 1178, 1181]}, "dispersion_cm-1": {"(ζ, 0, 0)": {"ζ = 0": [0, 0, 0, 84, 84, 152, 193, 214, 255, 484, 646, 662, 734, 734, 806, 989, 1002, 1103, 1103, 1108, 1222], "ζ = 3/8*": [88, 97, 109, 127, 155, 168, 197, 215, 238, 470, 582, 664, 773, 782, 837, 949, 988, 1076, 1087, 1162, 1197], "ζ = 3/4": [80, 81, 94, 114, 130, 142, 195, 217, 248, 497, 601, 656, 762, 762, 821, 968, 992, 1088, 1096, 1156, 1193], "ζ = 9/8*": [54, 63, 78, 85, 94, 131, 194, 203, 275, 514, 620, 651, 737, 742, 766, 996, 1021, 1100, 1104, 1123, 1183], "ζ = 3/2": [104, 109, 110, 113, 172, 185, 196, 198, 239, 459, 567, 669, 770, 790, 845, 963, 974, 1073, 1081, 1178, 1181]}, "(ζ, ζ, 0)": {"ζ = 0": [0, 0, 0, 84, 84, 152, 193, 214, 255, 484, 646, 662, 734, 734, 806, 989, 1002, 1103, 1103, 1108, 1222], "ζ = 1/6*": [72, 88, 108, 130, 137, 139, 196, 223, 238, 466, 605, 676, 739, 782, 834, 948, 993, 1087, 1098, 1152, 1199], "ζ = 1/4": [97, 120, 120, 134, 153, 166, 198, 219, 232, 418, 560, 708, 735, 778, 852, 944, 983, 1083, 1090, 1168, 1182], "ζ = 1/3*": [107, 109, 145, 146, 154, 164, 199, 210, 232, 386, 543, 729, 745, 745, 858, 957, 967, 1083, 1086, 1175, 1175], "ζ = 1/2": [104, 109, 110, 113, 172, 185, 196, 198, 239, 459, 567, 669, 770, 790, 845, 963, 974, 1073, 1081, 1178, 1181]}, "(0, 0, ζ)": {"ζ = 0": [0, 0, 0, 84, 84, 152, 193, 193, 305, 511, 646, 646, 662, 734, 734, 1002, 1103, 1103, 1108, 1108, 1135], "ζ = 3/8*": [15, 15, 29, 82, 82, 149, 193, 193, 305, 513, 646, 646, 660, 734, 734, 1001, 1102, 1102, 1108, 1108, 1136], "ζ = 3/4*": [29, 29, 58, 77, 77, 140, 193, 193, 306, 519, 646, 646, 656, 733, 733, 999, 1102, 1102, 1108, 1108, 1136], "ζ = 9/8*": [42, 42, 70, 70, 84, 126, 194, 194, 306, 525, 647, 647, 652, 733, 733, 997, 1102, 1102, 1108, 1108, 1137], "ζ = 3/2": [48, 48, 65, 65, 105, 108, 194, 194, 306, 527, 647, 647, 650, 732, 732, 996, 1102, 1102, 1108, 1108, 1137]}}, "density_of_states": {"bin_width_cm-1": 100, "percent_of_modes": [8, 25, 9, 0, 4, 4, 5, 11, 4, 9, 9, 10, 1]}, "mean_frequency_cm-1": 567, "mean_frequency_by_element_cm-1": {"La": 126, "H": 876, "S": 213}, "debye_temperature_of_the_mean_frequency_K": 1088, "widest_gap_cm-1": 84, "branch_groups": [{"branches": 6, "range_cm-1": [0, 186], "kinetic_energy_percent": {"La": 96}}, {"branches": 2, "range_cm-1": [193, 223], "kinetic_energy_percent": {"S": 90}}, {"branches": 1, "range_cm-1": [232, 306], "kinetic_energy_percent": {"S": 93}}, {"branches": 1, "range_cm-1": [386, 527], "kinetic_energy_percent": {"H": 97}}, {"branches": 5, "range_cm-1": [543, 858], "kinetic_energy_percent": {"H": 100}}, {"branches": 6, "range_cm-1": [942, 1222], "kinetic_energy_percent": {"H": 100}}], "zero_point_energy_meV_per_atom": 105.5, "vibrational_free_energy_meV_per_atom": {"50 K": 105, "100 K": 104, "200 K": 95, "298 K": 80, "600 K": 8, "1000 K": -138}, "vibrational_entropy_J_per_K_mol_atoms": {"50 K": 1.5, "100 K": 5.2, "200 K": 11.6, "298 K": 16.7, "600 K": 29.0, "1000 K": 40.2}, "isochoric_heat_capacity_J_per_K_mol_atoms": {"50 K": 3.4, "100 K": 7.4, "200 K": 11.3, "298 K": 14.5, "600 K": 20.5, "1000 K": 23.1}, "isochoric_specific_heat_at_298_K_J_per_g_K": 0.322, "mean_on_site_force_constant_N_per_m": {"La": 164, "H": 49, "S": 93}, "rms_displacement_along_one_axis_at_298_K_Å": {"La": 0.072, "H": 0.159, "S": 0.086}, "rms_displacement_along_one_axis_at_0_K_Å": {"La": 0.033, "H": 0.146, "S": 0.052}, "rms_displacement_by_axis_at_298_K_Å": {"La": {"c": 0.076, "perpendicular to c": 0.069}, "H": {"c": 0.178, "perpendicular to c": 0.149}, "S": {"c": 0.08, "perpendicular to c": 0.088}}}, "ground_state": {"method": "r²SCAN", "program": "dft", "energy_above_hull_meV_per_atom": 0, "magnetic_order": "none"}, "notes_on_the_results": {"notes": ["The zone's boundary is listed only where a wave doubles the cell. The softest mode there has 87% of its kinetic energy on La and 12% on S, and moves the atoms mostly perpendicular to c. S moves furthest."]}, "run_times": {"this_property": ["r²SCAN single point, 9 runs (7 atoms, 256 k-points): 4 to 10 s each on 4 vCPUs (AMD EPYC), summing to 79 s.", "r²SCAN single point, 46 runs: from 5 s (14 atoms, 128 k-points) to 29 s (28 atoms, 64 k-points) on 16 vCPUs, summing to 12 min.", "r²SCAN DFPT permittivity and Born charges with their ground state (7 atoms, 196 k-points, further k-points of its own for the field's response): 6 s on 16 vCPUs (Intel Xeon).", "phonopy, phonon spectrum and thermal properties from given force constants (7 atoms): 4 s on 4 vCPUs (AMD EPYC).", "phonopy, phonon density of states from given force constants (7 atoms): 3 s on 4 vCPUs (AMD EPYC).", "phonopy, phonon dispersion from given force constants (7 atoms): 2 s on 4 vCPUs (AMD EPYC).", "Together these used 3.2 vCPU-hours."]}}